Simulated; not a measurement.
{"molecule": "Rh(NH2)2", "what": "How diamidorhodium ionises, takes up an electron and breaks into ions, in the gas", "formula": "H4N2Rh", "ligands": {"NH2": "amido"}, "about": "Each species is calculated as one molecule in vacuum, in its lowest form found. Molecules are chosen to fill series, and some have never been made.", "series": ["The ions of M(NH2)2, in the gas", "The ions of Rh(NH2)X, in the gas", "The ions of RhX2, in the gas", "The ions of RhF₂₋ₙ(NH2)ₙ, in the gas", "The ions of RhCl₂₋ₙ(NH2)ₙ, in the gas", "The ions of Rh(NH2)ₙ, in the gas", "Ions by the loss of NH2 from M(NH2)2, in the gas", "Ions by the loss of NH2 from Rh(NH2)X, in the gas", "Ions by the loss of X from Rh(NH2)X, in the gas", "Ions by the loss of X from RhX2, in the gas", "Ions by the loss of NH2 from Rh(NH2)ₙ, in the gas"], "method": {"program": "PySCF 2.15.1, with density fitting. Our own code converges most of its orbitals, by direct minimisation, moves the atoms, and does some of its sums in a faster order.", "structures": "Relaxed in ωB97X-D3(BJ) and def2-TZVP (def2-SVP on C and H past 12 atoms), with core potentials beyond Kr, and with diffuse s and p functions for an anion. Differences of its forces gave the harmonic vibrations. Hirshfeld's charges and spins rest on spherical, spin-restricted Hartree–Fock atoms in their ground configurations, with fractional fillings.", "search": "A neutral's shapes, conformers and spins were searched with the learned potential OrbMol-v2, and then with DFT. Each ion was relaxed in its likely spins, first in def2-SVP, from the neutral's structure, from forms that the potential proposed and, with up to 8 atoms, from stretched and bent ones. It's the lowest form that any start reached, even if its bonds changed. Other isomers weren't searched for, and may lie lower.", "energies": "Differences of single points on those structures, with all electrons and scalar relativity (X2C), in x2c-TZVPPall with diffuse s, p and d functions (on H, x2c-TZVPall with a diffuse s). Each electronic state is the lowest found in ωB97X-D3(BJ), and the other methods start from it. Open shells are unrestricted, and so is a singlet where that was found to lower it. The main method is ωB97M-V, whose VV10 term is added after convergence, and B2GP-PLYP is a double hybrid. Each species has the spin that is lowest in ωB97M-V, unless all three other functionals put another lower. PBE0, and r²SCAN more so, tend to spread a hole or an extra electron too widely, which makes such ions too stable. An anion counts only if it holds its electron, in ωB97M-V and at its own structure, since the energy of one that doesn't depends on the basis.", "CCSD(T)": "On BHandHLYP's determinant of the same state, in x2c-QZVPPall with diffuse s to f functions (on H, x2c-TZVPPall with diffuse s and p). The empty orbitals are cut to the natural ones with fillings over about 10⁻⁴, and MP2 adds the rest. The valence is correlated, with the outer core of groups 1 to 12 and the filled d shell of groups 13 and 14. It isn't extrapolated to a complete basis.", "shared_terms": "Every method's value includes the same spin–orbit shift, from two-component X2C with Boettger's screening, in a split-valence basis, with 30% exact and 70% non-collinear Slater exchange, whose spin part is scaled where a transition metal's spin would otherwise change. In tests that scaling itself lowered a state by up to 0.14 eV (2% of an ionisation energy), and which states had it isn't recorded. The shift can also miss much of a degenerate level's lowering, which matters most in small radicals of heavy metals. Adiabatic values and thresholds are for 0 K, with the same unscaled zero-point energies. Vertical ones have none. An affinity is positive where the anion lies below the neutral.", "neutrals_whose_search_was_refined_in_PBE0-D3(BJ)_in_dft": ["NH2"]}, "checks_against_measurements": ["On 24 measured vertical ionisation energies of transition metals' compounds (d⁰ and d¹⁰ halides and oxides, metallocenes and two carbonyls), ωB97M-V is off by a mean of 0.22 eV (2.3%), which passes the limit of 5% that was set beforehand, as do its trends. It had no case like this one, so this counts as unchecked.", "On 23 measured adiabatic ionisation energies of transition metals' compounds (small oxides, carbonyls, Cp compounds and three monofluorides), ωB97M-V is off by a mean of 0.22 eV (2.9%), which passes the limit of 5% that was set beforehand, as do its trends. It had no case like this one, so this counts as unchecked.", "On 36 measured adiabatic electron affinities of transition metals' compounds (mostly oxides and carbonyls, with only two halides), ωB97M-V is off by a mean of 0.20 eV (9.8%), which passes the limit of 12% that was set beforehand, as do its trends. It had no case like this one, so this counts as unchecked.", "On 14 measured vertical detachment energies (two thirds of them of metal halides' closed-shell anions), ωB97M-V is off by a mean of 0.13 eV (2.7%), but that is too few to judge. It gave no value for 1 more. Its mean signed error is -2.0%, and its largest is 0.22 eV. Its differences between related molecules are 17% off, and 5 of the 5 that are clearly not zero have the right sign. The other methods' mean errors are PBE0-D3(BJ) 11.1% on 14, r²SCAN-D4 15.0% on 14, B2GP-PLYP-D3(BJ) 5.4% on 14, CCSD(T) 1.2% on 14.", "On 16 measured thresholds of dissociative ionisation (of halomethanes, three hydrides and three carbonyls), ωB97M-V is off by a mean of 0.25 eV (2.1%), which passes the limit of 3% that was set beforehand, as do its trends. It had no case like this one, so this counts as unchecked.", "Vertical affinities and the other thresholds have no check of their own."], "check_of_the_search": "120 of these molecules, of up to 25 atoms, were drawn at random and calculated again from other starts, with twice the search. Of 63 main-group ones, 59 kept their ionisation energies and adiabatic affinity within 0.05 eV (about 0.5% of an ionisation energy), and in 1 a value changed by over 0.2 eV or only one search found the ion. Of 57 with a transition metal, 54 kept their ionisation energies and adiabatic affinity within 0.05 eV (about 0.5% of an ionisation energy), and in none a value changed by over 0.2 eV or only one search found the ion.", "check_in_a_second_code": "Psi4 1.11 repeated ωB97M-V's single points for 56 small molecules drawn at random, from its own first guess and with no search for the electronic state. Of 99 adiabatic ionisation energies and affinities, 88 agree within 0.02 eV (about 0.2% of an ionisation energy, or 1% of an affinity), and 9 differ by over 0.1 eV. In 8 of those Psi4's total energies are the higher, as they would be if it stopped in a higher state. The median difference is 0.3 meV. ", "doubts": ["Some of these results are doubtful; see the notes after them."], "ionisation": {"vertical_ionisation_energy": {"eV": {"ωB97M-V": 7.97, "PBE0-D3(BJ)": 7.81, "r²SCAN-D4": 7.67, "B2GP-PLYP-D3(BJ)": 8.47, "CCSD(T)": 7.88}, "agreement": "They agree on its sign, and span 0.80 eV (10% of ωB97M-V's).", "of_which_eV": {"spin–orbit": -0.01}}, "adiabatic_ionisation_energy": {"eV": {"ωB97M-V": 7.78, "PBE0-D3(BJ)": 7.62, "r²SCAN-D4": 7.51, "B2GP-PLYP-D3(BJ)": 7.95, "CCSD(T)": 7.77}, "agreement": "They agree on its sign, and span 0.44 eV (6% of ωB97M-V's).", "of_which_eV": {"zero-point": 0.0, "spin–orbit": 0.0}}, "the_ion's_relaxation_from_the_neutral's_structure_in_ωB97M-V_eV": -0.21, "the_orbital_that_is_emptied_in_ωB97M-V": {"percent_on": {"Rh 4d": 49, "Rh 5s": 24, "N 2p": 23}, "rms_radius_Å": 1.5, "note": "One of the two states is a broken-symmetry singlet, which can make this orbital too local.", "without_that_electron_it_is_a": "singlet"}}, "attachment": {"vertical_electron_affinity": {"eV": {"ωB97M-V": 1.01, "PBE0-D3(BJ)": 0.98, "r²SCAN-D4": 1.07, "B2GP-PLYP-D3(BJ)": 1.22, "CCSD(T)": 1.27}, "agreement": "They agree on its sign, and span 0.29 eV (29% of ωB97M-V's).", "of_which_eV": {"spin–orbit": -0.01}}, "adiabatic_electron_affinity": {"eV": {"ωB97M-V": 1.25, "PBE0-D3(BJ)": 1.15, "r²SCAN-D4": 1.17, "B2GP-PLYP-D3(BJ)": 1.23}, "of_which_eV": {"zero-point": 0.14, "spin–orbit": 0.06}}, "anion's_vertical_detachment_energy": {"eV": {"ωB97M-V": 1.54, "PBE0-D3(BJ)": 1.42, "r²SCAN-D4": 1.33, "B2GP-PLYP-D3(BJ)": 1.6, "CCSD(T)": 1.51}, "agreement": "They agree on its sign, and span 0.27 eV (18% of ωB97M-V's).", "of_which_eV": {"spin–orbit": 0.02}}, "the_ion's_relaxation_from_the_neutral's_structure_in_ωB97M-V_eV": -0.04, "the_extra_electron's_orbital_in_the_relaxed_anion_in_ωB97M-V": {"percent_on": {"Rh 4d": 56, "N 2p": 42}, "rms_radius_Å": 1.7, "without_that_electron_it_is_a": "doublet"}}, "breaking": {"a_threshold_is": "The least energy that an electron has to bring, for two parts at rest in their lowest forms. An ion can appear later than that, since no barrier or rate of breaking is calculated, and attachment happens only at the molecule's resonances, which aren't calculated either. A negative threshold means that the step gives out energy. To break a bond into neutrals or an ion pair, an electron usually has to excite the molecule first, which can take several eV more than the energy given. Only the breaks that are listed were calculated, and another, such as one within a ligand or the loss of H2 or HX, may need less.", "breaks": [{"parts": [{"species": "Rh(NH2)", "name": "amidorhodium", "spins": {"Rh(NH2)": "triplet", "Rh(NH2)⁺": "quartet", "Rh(NH2)⁻": "doublet"}, "in_ωB97M-V_eV": {"adiabatic ionisation energy": 7.52, "adiabatic electron affinity": 0.68}}, {"species": "NH2", "name": "amino radical", "spins": {"NH2": "doublet", "NH2⁺": "triplet", "NH2⁻": "singlet"}, "in_ωB97M-V_eV": {"adiabatic ionisation energy": 11.11, "adiabatic electron affinity": 0.67}}], "thresholds": [{"bond dissociation energy at 0 K": "Rh(NH2)2 → Rh(NH2) + NH2", "eV": {"ωB97M-V": 2.76, "PBE0-D3(BJ)": 2.83, "r²SCAN-D4": 2.9, "B2GP-PLYP-D3(BJ)": 2.93, "CCSD(T)": 3.0}, "agreement": "They agree on its sign, and span 0.24 eV (9% of ωB97M-V's).", "of_which_eV": {"zero-point": -0.25, "spin–orbit": -0.02}}, {"dissociative ionisation": "e⁻ + Rh(NH2)2 → Rh(NH2)⁺ + NH2 + 2 e⁻", "eV": {"ωB97M-V": 10.28, "PBE0-D3(BJ)": 10.24, "r²SCAN-D4": 10.33, "B2GP-PLYP-D3(BJ)": 10.43, "CCSD(T)": 10.52}, "agreement": "They agree on its sign, and span 0.28 eV (3% of ωB97M-V's).", "of_which_eV": {"zero-point": -0.23, "spin–orbit": -0.04}, "dissociation_energy_of_Rh(NH2)2⁺_into_these_in_ωB97M-V_eV": 2.5}, {"dissociative ionisation": "e⁻ + Rh(NH2)2 → Rh(NH2) + NH2⁺ + 2 e⁻", "eV": {"ωB97M-V": 13.87, "PBE0-D3(BJ)": 13.92, "r²SCAN-D4": 13.99, "B2GP-PLYP-D3(BJ)": 14.01, "CCSD(T)": 14.13}, "agreement": "They agree on its sign, and span 0.26 eV (2% of ωB97M-V's).", "of_which_eV": {"zero-point": -0.31, "spin–orbit": -0.02}, "dissociation_energy_of_Rh(NH2)2⁺_into_these_in_ωB97M-V_eV": 6.09}, {"dissociative attachment": "e⁻ + Rh(NH2)2 → Rh(NH2)⁻ + NH2", "eV": {"ωB97M-V": 2.08, "PBE0-D3(BJ)": 2.09, "r²SCAN-D4": 2.04, "B2GP-PLYP-D3(BJ)": 2.25, "CCSD(T)": 2.08}, "agreement": "They agree on its sign, and span 0.21 eV (10% of ωB97M-V's).", "of_which_eV": {"zero-point": -0.25, "spin–orbit": -0.04}, "dissociation_energy_of_Rh(NH2)2⁻_into_these_in_ωB97M-V_eV": 3.33}, {"dissociative attachment": "e⁻ + Rh(NH2)2 → Rh(NH2) + NH2⁻", "eV": {"ωB97M-V": 2.09, "PBE0-D3(BJ)": 2.29, "r²SCAN-D4": 2.37, "B2GP-PLYP-D3(BJ)": 2.29, "CCSD(T)": 2.28}, "agreement": "They agree on its sign, and span 0.28 eV (13% of ωB97M-V's).", "of_which_eV": {"zero-point": -0.26, "spin–orbit": -0.02}, "dissociation_energy_of_Rh(NH2)2⁻_into_these_in_ωB97M-V_eV": 3.34}, {"ion pair": "e⁻ + Rh(NH2)2 → Rh(NH2)⁺ + NH2⁻ + e⁻", "eV": {"ωB97M-V": 9.6, "PBE0-D3(BJ)": 9.7, "r²SCAN-D4": 9.79, "B2GP-PLYP-D3(BJ)": 9.79, "CCSD(T)": 9.8}, "agreement": "They agree on its sign, and span 0.20 eV (2% of ωB97M-V's).", "of_which_eV": {"zero-point": -0.24, "spin–orbit": -0.04}}]}], "notes": ["In ωB97M-V the lowest dissociative ionisation here is e⁻ + Rh(NH2)2 → Rh(NH2)⁺ + NH2 + 2 e⁻, at 10.28 eV. It's the lowest in the other methods too.", "In ωB97M-V the lowest dissociative attachment here is e⁻ + Rh(NH2)2 → Rh(NH2)⁻ + NH2, at 2.08 eV. It's the lowest in the other methods too."]}, "structures": [{"species": "Rh(NH2)2", "spin": "doublet", "⟨S²⟩_in_ωB97M-V": 0.75, "spins_relaxed": ["doublet", "quartet"], "electronic_energies_of_other_low_spins_over_this_one_eV": {"quartet": {"ωB97M-V": 0.41, "PBE0-D3(BJ)": 0.37, "r²SCAN-D4": 0.43, "B2GP-PLYP-D3(BJ)": 0.57}}, "starts_relaxed": {"by the learned potential": 66, "by DFT": 10}, "in_ωB97X-D3(BJ)": {"parts": [{"part": "Rh", "count": 1, "Hirshfeld_charge_e": 0.31, "Hirshfeld_spin": 0.94}, {"part": "NH2", "count": 2, "distances_Å": {"Rh–N": 1.87}, "Hirshfeld_charge_e": -0.16, "Hirshfeld_spin": 0.03}], "angles_degrees": {"N–Rh–N": [144]}, "zero_point_energy_eV": 1.407, "harmonic_wavenumbers_cm⁻¹": "122 419 470 648 655 692 706 737 797 1585 1589 3525 3529 3614 3615", "atoms_Å": "Rh 0.000 0.000 0.000; N -1.565 -0.984 -0.282; H -2.433 -0.530 -0.544; H -1.780 -1.804 0.274; N 0.851 1.188 1.167; H 1.205 0.881 2.066; H 0.554 2.154 1.245"}}, {"species": "Rh(NH2)2⁺", "spin": "singlet", "⟨S²⟩_in_ωB97M-V": 0.66, "spins_relaxed": ["singlet", "triplet", "quintet"], "electronic_energies_of_other_low_spins_over_this_one_eV": {"triplet": {"ωB97M-V": 0.07, "PBE0-D3(BJ)": 0.03, "r²SCAN-D4": -0.02, "B2GP-PLYP-D3(BJ)": -0.15}, "quintet": {"ωB97M-V": 0.43, "PBE0-D3(BJ)": 0.36, "r²SCAN-D4": 0.38, "B2GP-PLYP-D3(BJ)": 0.3}}, "starts_relaxed": {"by the learned potential": 70, "by DFT": 15}, "in_ωB97X-D3(BJ)": {"parts": [{"part": "Rh", "count": 1, "Hirshfeld_charge_e": 0.74, "Hirshfeld_spin": 0.46}, {"part": "NH2", "count": 2, "distances_Å": {"Rh–N": 1.825}, "Hirshfeld_charge_e": 0.13, "Hirshfeld_spin": -0.23}], "angles_degrees": {"N–Rh–N": [123]}, "zero_point_energy_eV": 1.41, "harmonic_wavenumbers_cm⁻¹": "160 349 557 586 657 718 787 791 801 1573 1581 3488 3497 3600 3600", "atoms_Å": "Rh 0.000 0.000 0.000; N -1.662 -0.749 -0.087; H -2.466 -0.241 -0.450; H -1.938 -1.524 0.512; N 0.492 1.183 1.300; H 0.741 0.881 2.239; H 0.216 2.162 1.273"}}, {"species": "Rh(NH2)2⁻", "spin": "triplet", "⟨S²⟩_in_ωB97M-V": 2.01, "spins_relaxed": ["singlet", "triplet", "quintet"], "electronic_energies_of_other_low_spins_over_this_one_eV": {"singlet": {"ωB97M-V": 0.05, "PBE0-D3(BJ)": 0.04, "r²SCAN-D4": -0.02, "B2GP-PLYP-D3(BJ)": 0.08, "note": "This is a mixture of spins (⟨S²⟩ is 0.55 in ωB97M-V), so the pure singlet's gap may differ much."}}, "starts_relaxed": {"by the learned potential": 48, "by DFT": 11}, "in_ωB97X-D3(BJ)": {"parts": [{"part": "Rh", "count": 1, "Hirshfeld_charge_e": -0.1, "Hirshfeld_spin": 1.74}, {"part": "NH2", "count": 2, "distances_Å": {"Rh–N": 2.002}, "Hirshfeld_charge_e": -0.45, "Hirshfeld_spin": 0.13}], "angles_degrees": {"N–Rh–N": [180]}, "zero_point_energy_eV": 1.269, "harmonic_wavenumbers_cm⁻¹": "25i 71 145 176 334 516 534 566 662 1562 1564 3544 3546 3620 3623", "atoms_Å": "Rh 0.000 0.000 0.000; N -1.360 -1.229 -0.804; H -2.174 -0.937 -1.328; H -1.455 -2.214 -0.600; N 1.358 1.230 0.805; H 2.064 0.965 1.479; H 1.340 2.239 0.749"}}], "notes_on_the_results": {"doubts": ["The methods disagree on the spin of Rh(NH2)2⁺: the triplet is lower in r²SCAN-D4 and B2GP-PLYP-D3(BJ), by up to 0.15 eV. The relaxed Rh(NH2)2⁺ is taken as the singlet in every method.", "In ωB97M-V, Rh(NH2)2⁺ is a mixture of spins (⟨S²⟩ is 0.66, against 0.00 for a pure singlet), and no energy is corrected for that.", "The methods disagree on the spin of Rh(NH2)2⁻: the singlet is lower in r²SCAN-D4, by up to 0.02 eV. The relaxed Rh(NH2)2⁻ is taken as the triplet in every method.", "The methods disagree on the spin of Rh(NH2)2⁻: in CCSD(T) the singlet, at the neutral's structure, is 0.18 eV below the relaxed triplet that is given, in electronic energy.", "In ωB97M-V, Rh(NH2)⁻ is a mixture of spins (⟨S²⟩ is 0.96, against 0.75 for a pure doublet), and no energy is corrected for that.", "In ωB97M-V, Rh(NH2)2⁺ at the neutral's structure is a mixture of spins (⟨S²⟩ is 0.45, against 0.00 for a pure singlet), and no energy is corrected for that.", "In B2GP-PLYP-D3(BJ), Rh(NH2)2⁺ at the neutral's structure slid away from the electronic state that it started in.", "In the reference determinant of CCSD(T), Rh(NH2)2 at the anion's structure is a mixture of spins (⟨S²⟩ is 1.21, against 0.75 for a pure doublet), which makes CCSD(T) and B2GP-PLYP-D3(BJ) less sure.", "In r²SCAN-D4, B2GP-PLYP-D3(BJ) and CCSD(T) the vertical affinity is above the adiabatic one, by up to 0.19 eV in electronic energy, which a method's own lowest structures and states couldn't give. These are single points on ωB97X-D3(BJ)'s, so at least one of the two values is poor there."]}, "run_times": ["search over shapes, conformers and spins, with the learned potential OrbMol-v2, 2 runs (4 to 7 atoms): 18 to 34 s each on 4 vCPUs (AMD EPYC).", "ωB97X-D3(BJ) relaxations of a neutral species, with its vibrations, and its single points in four functionals and with spin–orbit coupling, and its ions at that structure, its Hartree–Fock orbitals and its dipole in small fields, in PySCF, 3 runs (3 to 7 atoms): 36 to 1,382 s each on 4 vCPUs (AMD EPYC, Intel Xeon).", "CCSD(T) in a quadruple-zeta basis, in PySCF, 9 runs (4 to 7 atoms): 89 to 844 s each on 8 vCPUs (AMD EPYC, Intel Xeon).", "search over the ions' shapes, conformers and spins, with the learned potential OrbMol-v2, 3 runs (3 to 7 atoms): 16 to 66 s each on 4 vCPUs (AMD EPYC).", "ωB97X-D3(BJ) relaxations of a cation, with its vibrations, and its single points in four functionals and with spin–orbit coupling, in PySCF, 3 runs (3 to 7 atoms): 22 to 722 s each on 4 vCPUs (AMD EPYC).", "ωB97X-D3(BJ) relaxations of an anion, with its vibrations, and its single points in four functionals and with spin–orbit coupling, in PySCF, 3 runs (3 to 7 atoms): 26 to 1,260 s each on 4 vCPUs (AMD EPYC, Intel Xeon).", "CCSD(T) in a quadruple-zeta basis, in PySCF, 3 runs (3 atoms): 9 to 10 s each on 4 vCPUs (AMD EPYC).", "a repeat of two charges' ωB97M-V single points, for the orbital between them, in PySCF (7 atoms): 91 s on 4 vCPUs (AMD EPYC)."]}